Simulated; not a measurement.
{"series": "cyclo[C(CH2CH3)(SiH2)CHCHCHCH]* → cyclo[C(CH2CH3)(SiH)CHCHCHCH]* + H*, on the clean faces of conductors", "what_changes": "the face", "about": "These values are gathered from the members' own records, and the series may have further members that aren't given here. A pair of members is compared in the methods that have both. The methods disagree on it if two put it in opposite orders, each by more than any stated margin, and it's otherwise too close to tell if one is within that margin. Signs are counted likewise. A percentage is null where the mean size is within the margin. Agreement between methods doesn't show that they're right.", "quantities": [{"quantity": "the reaction's energy, in eV", "methods_and_checks": ["Plane-wave PAW DFT. rev-vdW-DF2 made the structures and vibrations, from starts that learned potentials proposed, and r²SCAN+rVV10, optB88-vdW and RPBE are single points on those structures. optB88-vdW is close kin to rev-vdW-DF2, so their agreement shows little, and RPBE has no dispersion, so it binds large fragments too weakly. A star marks what is adsorbed. Each fragment is alone in its cell on a clean face, where a film that grows is crowded and rough. Energies are electronic, with no zero-point energy unless they say so. Against 9 binding energies of H, O and small molecules on Ru, Rh and Ir, derived from measurements, the mean absolute error was 0.33 eV (29% of the mean size) in rev-vdW-DF2, 0.49 (43%) in r²SCAN+rVV10, 0.33 (29%) in optB88-vdW and 0.29 (25%) in RPBE. In rev-vdW-DF2, all of them were too strong. RPBE's error is mostly that of NH₃ and two alkanes, which it binds too weakly or not at all. In rev-vdW-DF2, 7 differences between them of over 0.2 eV (0.61 on average) were 25% off, and 100% had the right sign. So rev-vdW-DF2 missed our pass mark (0.2 eV and 25%, with differences under 50% off and 85% right in sign). Trends between faces are barely tested. No measured case had a halogen, a precursor or a large ligand, or was on Mo or a compound."], "members": [{"member": "CoSi₂(110)", "rev-vdW-DF2": 0.06, "r²SCAN+rVV10": 0.04, "optB88-vdW": 0.07, "RPBE": 0.09}, {"member": "CoSi₂(111)", "rev-vdW-DF2": -0.42, "r²SCAN+rVV10": -0.39, "optB88-vdW": -0.49, "RPBE": -0.69}, {"member": "CsCl-type RuSi(110)", "rev-vdW-DF2": 0.18, "r²SCAN+rVV10": 0.2, "optB88-vdW": 0.2, "RPBE": 0.2}, {"member": "IrSi(011)", "rev-vdW-DF2": -0.07, "r²SCAN+rVV10": -0.13, "optB88-vdW": -0.01, "RPBE": -0.06}, {"member": "NiSi(010)", "rev-vdW-DF2": -0.18, "r²SCAN+rVV10": -0.33, "optB88-vdW": -0.21, "RPBE": -0.27}, {"member": "NiSi(111)", "note": "cyclo[C(CH2CH3)(SiH)CHCHCHCH]* moves an atom of the slab by 1.12 Å, so it doesn't simply lie on the face as that was cut.", "rev-vdW-DF2": -0.65, "r²SCAN+rVV10": -0.8, "optB88-vdW": -0.71, "RPBE": -0.93}, {"member": "NiSi₂(111)", "rev-vdW-DF2": -0.28, "r²SCAN+rVV10": -0.37, "optB88-vdW": -0.24, "RPBE": -0.3}, {"member": "δ-Ni₂Si(100)", "rev-vdW-DF2": 0.03, "r²SCAN+rVV10": 0.0, "optB88-vdW": 0.09, "RPBE": 0.0}], "agreement": {"margin": 0.05, "all methods but RPBE": {"on_each_member's_sign": {"agree": 5, "disagree": 0, "too_close_to_tell": 3}, "on_each_pair's_order": {"agree": 25, "disagree": 0, "too_close_to_tell": 3}}, "all methods": {"on_each_member's_sign": {"agree": 5, "disagree": 0, "too_close_to_tell": 3}, "on_each_pair's_order": {"agree": 25, "disagree": 0, "too_close_to_tell": 3}}, "r²SCAN+rVV10 against rev-vdW-DF2": {"on_each_member's_sign": {"agree": 6, "disagree": 0, "too_close_to_tell": 2}, "on_each_pair's_order": {"agree": 25, "disagree": 0, "too_close_to_tell": 3}, "mean_difference": -0.0563, "mean_absolute_difference_as_percent_of_the_mean_size": 29.4, "mean_absolute_difference_in_changes_between_members_as_percent_of_their_mean_size": 25.4}, "optB88-vdW against rev-vdW-DF2": {"on_each_member's_sign": {"agree": 6, "disagree": 0, "too_close_to_tell": 2}, "on_each_pair's_order": {"agree": 26, "disagree": 0, "too_close_to_tell": 2}, "mean_difference": 0.00375, "mean_absolute_difference_as_percent_of_the_mean_size": 18.7, "mean_absolute_difference_in_changes_between_members_as_percent_of_their_mean_size": 18.7}, "RPBE against rev-vdW-DF2": {"on_each_member's_sign": {"agree": 7, "disagree": 0, "too_close_to_tell": 1}, "on_each_pair's_order": {"agree": 26, "disagree": 0, "too_close_to_tell": 2}, "mean_difference": -0.0787, "mean_absolute_difference_as_percent_of_the_mean_size": 40.1, "mean_absolute_difference_in_changes_between_members_as_percent_of_their_mean_size": 42.5}}}, {"quantity": "the barrier, as the rise from the reactants to the highest of them, the top and the products, in eV", "methods_and_checks": ["Plane-wave PAW DFT. rev-vdW-DF2 made the structures and vibrations, from starts that learned potentials proposed, and r²SCAN+rVV10, optB88-vdW and RPBE are single points on those structures. optB88-vdW is close kin to rev-vdW-DF2, so their agreement shows little, and RPBE has no dispersion, so it binds large fragments too weakly. A star marks what is adsorbed. Each fragment is alone in its cell on a clean face, where a film that grows is crowded and rough. Energies are electronic, with no zero-point energy unless they say so. Against 15 barriers of small molecules on Ru, Rh, Ir and NiAl, derived from measurements (three are those of functionals that match molecular beams, one of them RPBE), the mean absolute error was 0.41 eV (46% of the mean size) in rev-vdW-DF2, 0.50 (55%) in r²SCAN+rVV10, 0.35 (39%) in optB88-vdW and 0.16 (18%) in RPBE. On average rev-vdW-DF2 put the 7 from the gas 0.56 eV (77%) too low, the 5 splittings on the surface 0.29 eV (31%) too low and the 3 recombinations 0.28 eV (22%) too high. In rev-vdW-DF2, 29 differences between them of over 0.2 eV (0.87 on average) were 58% off, and 86% had the right sign. So rev-vdW-DF2 missed our pass mark (0.2 eV and 25%, with differences under 50% off and 85% right in sign). RPBE met it. Trends between faces are barely tested. No measured case had a halogen, a precursor or a large ligand, or was on Mo or a silicide."], "members": [{"member": "CoSi₂(110)", "note": "In DFT a rough band between a minimum of the reactants and one of the products showed no saddle above both, so the top is the highest minimum on it.", "rev-vdW-DF2": 0.12, "r²SCAN+rVV10": 0.09, "optB88-vdW": 0.16, "RPBE": 0.16}, {"member": "CoSi₂(111)", "rev-vdW-DF2": 0.16, "r²SCAN+rVV10": 0.23, "optB88-vdW": 0.05, "RPBE": 0.0}, {"member": "CsCl-type RuSi(110)", "rev-vdW-DF2": 0.51, "r²SCAN+rVV10": 0.6, "optB88-vdW": 0.55, "RPBE": 0.55}, {"member": "IrSi(011)", "note": "On a rigid slab the saddle has no imaginary mode, so its lowest one is left out of the rates.", "rev-vdW-DF2": 0.16, "r²SCAN+rVV10": 0.28, "optB88-vdW": 0.08, "RPBE": 0.04}, {"member": "NiSi(010)", "rev-vdW-DF2": 0.31, "r²SCAN+rVV10": 0.27, "optB88-vdW": 0.3, "RPBE": 0.19}, {"member": "NiSi(111)", "note": "cyclo[C(CH2CH3)(SiH)CHCHCHCH]* moves an atom of the slab by 1.12 Å, so it doesn't simply lie on the face as that was cut. The top moves an atom of the slab by 0.82 Å, so it doesn't simply lie on the face as that was cut. ", "rev-vdW-DF2": 0.25, "r²SCAN+rVV10": 0.05, "optB88-vdW": 0.39, "RPBE": 0.33}, {"member": "NiSi₂(111)", "rev-vdW-DF2": 0.42, "r²SCAN+rVV10": 0.49, "optB88-vdW": 0.51, "RPBE": 0.35}, {"member": "δ-Ni₂Si(100)", "rev-vdW-DF2": 0.2, "r²SCAN+rVV10": 0.18, "optB88-vdW": 0.25, "RPBE": 0.16}], "agreement": {"margin": 0.05, "all methods but RPBE": {"on_each_member's_sign": {"agree": 6, "disagree": 0, "too_close_to_tell": 2}, "on_each_pair's_order": {"agree": 14, "disagree": 7, "too_close_to_tell": 7}}, "all methods": {"on_each_member's_sign": {"agree": 5, "disagree": 0, "too_close_to_tell": 3}, "on_each_pair's_order": {"agree": 11, "disagree": 7, "too_close_to_tell": 10}}, "r²SCAN+rVV10 against rev-vdW-DF2": {"on_each_member's_sign": {"agree": 7, "disagree": 0, "too_close_to_tell": 1}, "on_each_pair's_order": {"agree": 17, "disagree": 2, "too_close_to_tell": 9}, "mean_difference": 0.0075, "mean_absolute_difference_as_percent_of_the_mean_size": 30.0, "mean_absolute_difference_in_changes_between_members_as_percent_of_their_mean_size": 72.4}, "optB88-vdW against rev-vdW-DF2": {"on_each_member's_sign": {"agree": 7, "disagree": 0, "too_close_to_tell": 1}, "on_each_pair's_order": {"agree": 19, "disagree": 1, "too_close_to_tell": 8}, "mean_difference": 0.02, "mean_absolute_difference_as_percent_of_the_mean_size": 26.3, "mean_absolute_difference_in_changes_between_members_as_percent_of_their_mean_size": 61.4}, "RPBE against rev-vdW-DF2": {"on_each_member's_sign": {"agree": 6, "disagree": 0, "too_close_to_tell": 2}, "on_each_pair's_order": {"agree": 17, "disagree": 1, "too_close_to_tell": 10}, "mean_difference": -0.0437, "mean_absolute_difference_as_percent_of_the_mean_size": 31.5, "mean_absolute_difference_in_changes_between_members_as_percent_of_their_mean_size": 66.0}}}]}